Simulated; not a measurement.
{"formula": "Sc4C2F3", "space_group": "P-3m1", "property": "one free layer's structure and bands, and the energy to peel it off the crystal", "method": {"name": "r²SCAN+rVV10", "program": "dft", "known_error": "In our tests its exfoliation energies lay within the wide scatter of measurements for three crystals and 35% under the one measurement for a fourth, and of gapless layers only graphene has been compared, whose work function it put 0.3 eV too low."}, "notes": ["The layer's values leave out spin–orbit coupling.", "The shortest contact between the crystal's layers is F–F.", "The layer was relaxed with about 14 Å of vacuum between its images, keeping its symmetry, and wasn't tested for distortions or unstable vibrations. Its cell is converged to about 0.3% by its stress, with any steps made between relaxations in fixed cells.", "The space group and the ground state are the bulk crystal's, as are the sizes of the errors in the later notes, though their warnings about the method hold for the layer too."], "caution": "Some of these results are doubtful; see the notes after them.", "structure": {"free_layer": {"layer_group_in_its_standard_setting": "p-3m1", "cell": {"a": 3.278, "b": 3.278, "gamma": 120.0}, "columns": ["element", "x", "y", "height_Å"], "atoms": [["Sc", 0.0, 0.0, -3.992], ["Sc", 0.3333, 0.6667, -1.555], ["Sc", 0.6667, 0.3333, 1.555], ["Sc", 0.0, 0.0, 3.992], ["C", 0.6667, 0.3333, -2.688], ["C", 0.3333, 0.6667, 2.688], ["F", 0.3333, 0.6667, -5.121], ["F", 0.0, 0.0, 0.0], ["F", 0.6667, 0.3333, 5.121]], "relaxed_in": "r²SCAN+rVV10"}, "bulk_crystal": {"cell": {"a": 3.278, "c": 12.459}, "sites": [["Sc", "2c", 0, 0, 0.3203], ["Sc", "2d", "1/3", "2/3", 0.1247], ["C", "2d", "1/3", "2/3", 0.7844], ["F", "1a", 0, 0, 0], ["F", "2d", "1/3", "2/3", 0.4105]], "relaxed_in": "r²SCAN+rVV10", "starting_structure": "a calculated one from the Alexandria database"}}, "values": {"exfoliation_energy_meV_per_Å2": 18.8, "exfoliation_energy_meV_per_atom": 19, "exfoliation_energy_from_a_better_stacking_meV_per_Å2": 29.1, "layer_band_gap_eV": 0.0, "layer_states_at_fermi_level_per_eV_per_atom": 0.3, "layer_work_function_eV": 3.68, "layer_magnetic_order": "none", "layer_thickness_between_outermost_nuclei_Å": 10.24, "layer_strain_when_freed_percent": 0.0, "layer_spacing_in_the_crystal_Å": 12.46, "shortest_contact_between_layers_Å": 2.92}, "ground_state": {"method": "r²SCAN+rVV10", "program": "dft", "energy_above_hull_meV_per_atom": 49, "magnetic_order": "none"}, "notes_on_the_results": {"notes": ["By an estimate from runs of rigid layers, the crystal would gain 10.3 meV/Å² by sliding its layers to another stacking."]}, "run_times": {"this_property": ["r²SCAN+rVV10 single point, 8 runs (9 atoms): from 7 s to 26 s (both of those: 1,734 k-points) on 16 vCPUs (AMD EPYC), summing to 1.7 min.", "r²SCAN+rVV10 single point, 2 runs (9 atoms, 289 k-points, cell with vacuum): 10 to 11 s each on 4 vCPUs (AMD EPYC).", "r²SCAN+rVV10 relaxation in a fixed cell, 2 runs (9 atoms, 289 k-points, cell with vacuum): 7 s (4 steps) and 7 s (5 steps) on 16 vCPUs (AMD EPYC).", "r²SCAN+rVV10 single point with band energies (9 atoms, 289 k-points, bands at 131 k-points, cell with vacuum): 11 s on 16 vCPUs (AMD EPYC).", "Together these used 35 vCPU-minutes."]}}